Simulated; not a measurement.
{"formula": "C16H12K2O6", "space_group": "P2_1/c", "property": "refractive index and optical absorption", "method": {"name": "r²SCAN+rVV10 by independent particles, moved to HSE06's gap, without excitons, local fields, phonons or spin–orbit coupling", "program": "dft", "known_error": "In our tests on 54 crystals with direct gaps over 1.2 eV, it missed the refractive index measured below the gap by 3% on average, while Abbe numbers were about a quarter too high, and absorption near the edge was often only half the measured."}, "notes": ["Local fields, which are strong in a molecule or a molecular ion, would lower the index most along its bonds, and can halve the birefringence, though they hardly changed a carbonate's.", "The remaining notes are on the crystal's structure and ground state.", "The gap in r²SCAN+rVV10 is typically 20 to 30% too narrow, by our tests."], "values": {"refractive_index_at_long_wavelengths": 1.73, "electronic_permittivity": 2.98, "refractive_index_at_589_nm": 1.77, "refractive_index_at_589_nm_by_polarisation": {"along b": 1.6, "at 30° from c": 1.79, "at 12° from a": 1.91}, "birefringence_at_long_wavelengths": 0.27, "birefringence_at_589_nm": 0.309, "abbe_number": 22, "onset_of_direct_absorption_at_1_per_μm_eV": 4.71, "onset_above_band_gap_eV": 0.0, "onset_of_direct_absorption_at_10_per_μm_eV": 4.72, "direct_absorption_at_589_nm_per_μm": 0, "efficiency_of_an_ideal_solar_cell_0.5_μm_thick_by_direct_absorption_percent": 0.0}, "structure": {"cell": {"a": 18.119, "b": 3.916, "c": 11.206, "beta": 108.36}, "sites": [["K", "4e", 0.0613, 0.1816, 0.1496], ["H", "4e", 0.1917, 0.7118, 0.2439], ["H", "4e", 0.2321, 0.1177, 0.6132], ["H", "4e", 0.3221, 0.5962, 0.7471], ["H", "4e", 0.362, 0.1891, 0.1178], ["H", "4e", 0.4356, 0.6427, 0.5472], ["H", "4e", 0.492, 0.2308, 0.1055], ["C", "4e", 0.1225, 0.7137, 0.9236], ["C", "4e", 0.2022, 0.5956, 0.9281], ["C", "4e", 0.2288, 0.6548, 0.8255], ["C", "4e", 0.2515, 0.0712, 0.5326], ["C", "4e", 0.3015, 0.5457, 0.8263], ["C", "4e", 0.3249, 0.1822, 0.5353], ["C", "4e", 0.3492, 0.1301, 0.4304], ["C", "4e", 0.4678, 0.068, 0.0228], ["O", "4e", 0.0805, 0.6559, 0.3218], ["O", "4e", 0.1012, 0.674, 0.0197], ["O", "4e", 0.4186, 0.2395, 0.4211]], "relaxed_in": "r²SCAN+rVV10", "starting_structure": "a measured one from the Crystallography Open Database"}, "ground_state": {"method": "r²SCAN+rVV10", "program": "dft", "energy_above_hull_meV_per_atom": 178, "magnetic_order": "none"}, "notes_on_the_results": {"notes": ["Every transition is moved up by 0.78 eV, which makes the least direct gap 4.71 eV, as in HSE06. That is also its band gap, to within 0.02 eV.", "The transition across r²SCAN+rVV10's least direct gap, at Γ, is allowed: its Kane energy 2|p|²/m is 1.68 eV, as a mean over polarisations. Several states lie at each end, and the Kane energy is summed over those at one end.", "Some polarisation reaches 1 per μm at 4.71 eV, and at 4.85 eV all of them do, a spread of 0.14 eV. The first polarisation lies along b and the last at 5° from c, 90° apart.", "Up to 12 eV, the mean ε₂, smoothed by 0.1 eV, has peaks of 4.7 at 5.3 eV, 5.0 at 6.1 eV and 2.0 at 8.4 eV.", "The onsets share the error of HSE06's gap. In our tests on crystals other than halides to which it gave 4 to 6 eV, HSE06 missed 14 measured band gaps by 0.4 eV on average, nearly always too narrow, and 28 edges of absorption by as much, either way."]}, "run_times": {"this_property": ["HSE06 single point with band energies (72 atoms, 10 k-points, bands at 6 k-points): 36 s on 32 vCPUs (AMD EPYC).", "r²SCAN+rVV10 single point with independent-particle optics (72 atoms, 24 k-points, 12-point k-mesh for the optics, 309 bands, k·p interpolation between the k-points): 41 s on 16 vCPUs (AMD EPYC).", "r²SCAN+rVV10 single point with independent-particle optics (72 atoms, 24 k-points, 1 k-point for the optics, 111 empty bands): 28 s on 16 vCPUs (AMD EPYC).", "Together these used 38 vCPU-minutes."]}}